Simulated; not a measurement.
{"formula": "ScHfGa2", "space_group": "P4/mmm", "property": "plasma frequency and Fermi velocity", "method": {"name": "r²SCAN", "program": "The DFT code and BoltzTraP2 26.3.1", "known_error": "In our tests on 28 metals, its plasma frequencies missed the measured ones by 13% in the median and were mostly too high, most of all in the magnets Fe and FeSn, at 1.7 and 2.6 times the measured."}, "notes": ["BoltzTraP2 interpolated the bands from 616 irreducible k-points. The sums over the Fermi surface are at 300 K, without spin–orbit coupling. The plasma frequency is Drude's, unscreened. All electrons are taken to have one mean free path λ, which isn't calculated. Correlations that make electrons heavier are left out.", "These are the figures of the magnetic order that is given, and can change much with that order.", "The remaining notes are on the crystal's structure and ground state.", "r²SCAN can give a metal moments that are too large, or that the real one lacks, and can choose the wrong order."], "caution": "The crystal's structure or ground state is in some doubt; see the notes after the results.", "values": {"plasma_frequency_eV": 5.25, "rms_fermi_velocity_1e5_m_per_s": 5.55, "resistivity_times_mean_free_path_1e-16_ohm_m2": 11.1, "lowest_plasma_frequency_eV": 4.51, "highest_plasma_frequency_eV": 5.58, "resistivity_times_mean_free_path_along_best_axis_1e-16_ohm_m2": 9.88, "resistivity_times_mean_free_path_along_worst_axis_1e-16_ohm_m2": 14.6, "spin_polarisation_of_current_percent": -2}, "structure": {"cell": {"a": 3.015, "c": 8.044}, "sites": [["Sc", "1a", 0, 0, 0], ["Hf", "1b", 0, 0, 0.5], ["Ga", "2h", 0.5, 0.5, 0.2515]], "relaxed_in": "r²SCAN", "starting_structure": "a calculated one from the Alexandria database"}, "ground_state": {"method": "r²SCAN", "program": "dft", "energy_above_hull_meV_per_atom": 108, "magnetic_order": "ferromagnetic", "kind_of_order_is_decided_in_this_method": false}, "notes_on_the_results": {"notes": ["The plasma frequency is 5.58 eV in the ab plane and 4.51 along c, with a root mean square of 5.25.", "The resistivity times λ is 9.88 × 10⁻¹⁶ Ω m² in the ab plane and 14.6 along c, with a harmonic mean of 11.1.", "The mean plasma frequency is 3.67 eV for the majority spin and 3.75 eV for the minority spin, which add in squares. In these sums the two spins have 0.39 and 0.23 states per eV and atom, with root-mean-square velocities of 4.90 and 6.49 × 10⁵ m/s. With one relaxation time, the current's spin polarisation is 2%, in favour of the minority spin.", "The remaining notes are on the crystal's structure and ground state.", "The magnetic order is undecided, since the lowest states are too close to rank with confidence."]}, "run_times": {"this_property": ["r²SCAN single point with band energies, 5 runs (4 atoms, 3,072 k-points, spin-polarised): from 12 s to 18 s (both of those: bands at 320 k-points) on 16 vCPUs (Intel Xeon), summing to 74 s.", "BoltzTraP2, band interpolation and Boltzmann transport, 3 runs (4 atoms): from 17 s (8 bands, 266 irreducible k-points) to 27 s (8 bands, 616 irreducible k-points) on 4 vCPUs (AMD EPYC), summing to 65 s.", "Together these used 24 vCPU-minutes."]}}